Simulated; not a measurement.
{"step": "the O vacancy + H₂ → 2 H on its cations", "site": "a vacancy of O", "place": "0.7 Å into the amorphous HfO₂ from interface 2, amorphous In₂O₃ over amorphous HfO₂", "stack": "amorphous HfO₂ on amorphous In₂O₃", "series": ["the reactions of one O vacancy (at O192, a vacancy of O) in a stack of amorphous HfO₂ on amorphous In₂O₃, by the reagent", "the step the O vacancy + H₂ → 2 H on its cations, at the O vacancy of amorphous HfO₂ in a stack of amorphous HfO₂ on amorphous In₂O₃, by its depth at interface 2, amorphous In₂O₃ over amorphous HfO₂"], "model": "The clean cell has 250 atoms and is 11.0 × 11.0 Å in the plane. It repeats 14 Å of amorphous In₂O₃ and 12 Å of amorphous HfO₂, with no vacuum. The periodic stack has 14 Å of amorphous In₂O₃ and 12 Å of amorphous HfO₂, with two abrupt interfaces and no hydrogen. Both glasses were melted and quenched together, with walls to keep their cations from mixing, on the learned potential NEP89, and then annealed on the learned potential PET-MAD, while a restraint kept the layers from polarising along the normal. This one was chosen from 8 that r²SCAN relaxed, by their energies, gaps, built-in fields and odd coordinations. r²SCAN aged it by keeping whichever of 420 local disturbances lowered it without ordering the glass further, and relaxed its atoms and its period at a fixed area. It is one model of many possible local structures.", "method": "Plane-wave PAW DFT in our DFT code, with waves that fade out about a cutoff of 510 eV and end at 561, the one k-point (¼, ¼, ¼) and 0.01 eV of Gaussian smearing. A model of springs sketched routes for this step, with its possible partners and the sides from which they meet. A learned potential followed those, and proposed 2 routes. The meta-GGA r²SCAN took a single point at each one's top, and relaxed the ends of each, with all atoms free in a fixed lattice. It ran a climbing-image nudged elastic band of five inner images on 1 of them. That path dipped under an end, so it was run again from the dip. The screened hybrid HSE06 then relaxed that route's ends and band again. The values in the double range-separated hybrid HISS are single points on HSE06's structures. The values in r²SCAN+rVV10 and the GGA RPBE are single points on r²SCAN's structures. The periodic images of each stage's fitted dipole are removed by this study's own model of layered dielectrics. Every functional's start, top and end were solved with a search for lower electronic states. This is one step at one site of one model, and another mechanism can be lower. The energies have no vibrations, tunnelling or temperature.", "known_errors": "Against 10 measured activation energies of H₂'s reaction with dangling bonds and of the H's loss, with zero-point terms, HSE06 was 0.35 eV off on average (16% of their size). That missed our marks, but beat predicting no change between like cases. The others' mean misses were: HISS 0.36 eV (17%), r²SCAN 0.39 eV (18%). At the Si and Ge of a channel, its barriers counted from H₂ in the gas were on average 0.33 eV too low (21%), and its energies to free an H atom 0.48 eV too high (18%). Some of the measured barriers count from H₂ dissolved in the oxide, which could move that first error by 0.1 eV (6%) either way. Those are all in Si, SiGe, SiC or SiO₂, and no other material's, passivant's or step's energy was checked. In 162 cases drawn at random, a wider search from another seed found a top over 0.1 eV lower in r²SCAN for 11, by up to 1.05 eV (65% of its barrier). In 124 cases, VASP's r²SCAN barrier on the same structures differed by 0.01 eV on average (0.9%). A site alone was relaxed once from the clean stack's structure, with no search for lower forms. ", "notes": ["In HSE06 and r²SCAN the start's H₂ is stretched, so it is bound to the site and not free.", "In HSE06 an atom over 5 Å away moves by over 0.4 Å between the ends, so the energies may include a change in the stack itself.", "In r²SCAN the path passes a well of at least 0.22 eV, so it is more than one step, and only one of its tops was climbed.", "The two paths differ in whether In2–O79, In2–O216, In14–O77, In16–O184, In33–O182 and Hf154–O234 change, so some of the functionals' spread may come from that.", "In HSE06, HISS, r²SCAN, r²SCAN+rVV10 and RPBE the start has two electrons in the stack's own bands, or on atoms further from the site. Its energy then may depend on this thin cell, so no barrier or reaction energy uses it."], "conventions": "The reaction energy is the end's less the start's. Each is this route's own local minimum, with the reactants or the products side by side, and their lowest form can lie well under it. Atoms keep their numbers in the clean stack, but for added ones and the site's own H, which follow those, and z runs across the layers. Each near atom is given in one periodic image, so a bond may cross the cell's edge. An IAO charge is an atom's charge in our DFT code's intrinsic atomic orbitals.", "bonds_in_HSE06": {"broken": ["In2–O79", "In33–O80", "Hf157–O181", "H251–H252"], "formed": ["In2–O216", "In14–O77", "In25–H252", "In37–O80", "In42–O81", "Hf148–H251", "Hf159–H252"]}, "reverse_barrier_eV": {"HSE06": 1.06, "HISS": 1.32, "r²SCAN": 0.97, "r²SCAN+rVV10": 0.95, "RPBE": 0.8}, "eV over the neutral site alone and H₂ in the gas": {"top": {"HSE06": 0.85, "HISS": 0.69}, "end": {"HSE06": -0.21, "HISS": -0.62}}, "paths": {"HSE06": {"distance_along_it_angstrom": [0.0, 1.02, 2.16, 2.92, 3.8, 4.86, 6.08], "uncorrected_energy_eV": [0.0, 0.06, 0.11, 0.47, 0.7, 0.93, -0.13], "lengths_angstrom": {"In2–O79": [2.37, 2.39, 3.01, 3.01, 3.03, 3.07, 3.09], "In2–O216": [3.23, 3.19, 2.42, 2.38, 2.34, 2.33, 2.32], "In14–O77": [2.78, 2.66, 2.4, 2.46, 2.35, 2.35, 2.34], "In25–H252": [2.93, 3.2, 3.51, 3.52, 3.09, 2.36, 1.99], "In33–O80": [2.38, 2.39, 2.4, 2.36, 2.7, 2.71, 2.93], "In37–O80": [2.99, 2.96, 2.88, 2.86, 2.42, 2.39, 2.33], "In40–H251": [2.69, 2.84, 3.1, 3.25, 3.32, 3.0, 3.25], "In42–O81": [2.74, 2.68, 2.57, 2.47, 2.42, 2.39, 2.28], "Hf148–H251": [3.48, 3.11, 2.87, 2.77, 2.62, 2.55, 2.06], "Hf151–H251": [2.14, 2.17, 2.23, 2.28, 2.26, 2.06, 2.0], "Hf157–O181": [2.48, 2.89, 3.16, 3.27, 3.25, 3.17, 3.13], "Hf159–H251": [2.93, 2.76, 2.86, 3.0, 3.15, 3.02, 3.3], "Hf159–H252": [3.67, 3.49, 3.43, 3.4, 2.98, 2.56, 2.2], "H251–H252": [0.81, 0.77, 0.77, 0.76, 0.76, 1.0, 2.13]}}, "r²SCAN": {"distance_along_it_angstrom": [0.0, 1.03, 1.26, 2.13, 3.26, 4.54, 5.8], "uncorrected_energy_eV": [0.0, 0.26, 0.22, 0.03, 0.14, 1.05, 0.08], "lengths_angstrom": {"In16–O184": [2.88, 2.88, 2.88, 2.86, 2.8, 2.67, 2.47], "In25–H252": [2.95, 2.33, 2.39, 3.05, 3.28, 2.34, 2.0], "In33–O80": [2.44, 2.49, 2.49, 2.41, 2.42, 2.53, 2.75], "In33–O182": [2.89, 2.92, 2.92, 2.73, 2.48, 2.3, 2.27], "In37–O80": [2.92, 2.92, 2.92, 2.89, 2.77, 2.49, 2.35], "In40–H251": [2.68, 2.53, 2.58, 2.73, 3.02, 2.97, 3.23], "In42–O81": [2.81, 2.82, 2.82, 2.77, 2.64, 2.44, 2.35], "Hf148–H251": [3.48, 3.01, 3.12, 3.29, 2.95, 2.55, 2.05], "Hf151–H251": [2.13, 2.27, 2.26, 2.15, 2.24, 2.07, 2.0], "Hf154–O234": [3.03, 3.06, 3.06, 3.0, 2.89, 2.71, 2.71], "Hf157–O181": [2.44, 2.43, 2.43, 2.57, 3.03, 3.09, 3.05], "Hf159–H251": [2.91, 3.01, 2.84, 2.76, 2.77, 3.02, 3.31], "Hf159–H252": [3.66, 2.99, 3.13, 3.53, 3.31, 2.55, 2.18], "H251–H252": [0.81, 0.75, 0.75, 0.78, 0.76, 1.02, 2.13]}}}, "hydrogen's_vibrations_in_r²SCAN": {"moving_atoms_with_all_others_held": ["H251", "H252"], "harmonic_modes_per_cm": {"start": [361, 545, 898, 972, 1302, 3259], "top": ["687i", 689, 820, 1070, 1246, 1543], "end": [811, 913, 1011, 1178, 1233, 1508], "H₂ in the gas": [4437]}, "zero_point_energy_to_add_eV": {"barrier": {"H": -0.122, "D": -0.086}, "top_over_H₂_in_the_gas": {"H": 0.06, "D": 0.04}, "reverse_barrier": {"H": -0.08, "D": -0.056}, "reaction_energy": {"H": -0.042, "D": -0.03}}}, "rates": {"about": "Estimates as (kT/h) exp(−barrier/kT), with any zero-point term above, and with no entropy or tunnelling. They are for atoms that already lie as at that end, so the supply of a reactant isn't in them. A barrier under 0.15 eV has none, nor has a path with no top between its ends, or an end that is held or that lies over a dip. The isotope ratio is from the harmonic partition functions of the modes above. An error of 0.1 eV is a factor of 18 at 125 °C, and of 6 at 400 °C.", "reverse at 125 °C": {"log10_per_second": {"HSE06": 0.5, "HISS": -2.8, "r²SCAN": 1.7, "r²SCAN+rVV10": 1.9, "RPBE": 3.8}, "spread_in_decades": 6.6, "rate_over_that_with_D_for_every_moving_H": 2.0}, "reverse at 400 °C": {"log10_per_second": {"HSE06": 5.8, "HISS": 3.9, "r²SCAN": 6.5, "r²SCAN+rVV10": 6.6, "RPBE": 7.8}, "spread_in_decades": 3.9, "rate_over_that_with_D_for_every_moving_H": 1.6}}, "electrons_in_HSE06": {"gap of amorphous In₂O₃, eV": 2.04, "start": {"iao_charges": {"H251": -0.11, "H252": 0.16, "Hf151": 1.5, "Hf159": 1.55, "In25": 1.15, "In40": 1.19}}, "top": {"iao_charges": {"H251": -0.16, "H252": -0.03, "Hf151": 1.38, "Hf159": 1.53, "In25": 0.84, "In40": 1.19}, "localised orbitals over the valence edge of amorphous In₂O₃": [{"eV": 2.27, "spin": "both", "filling": 1.0, "largest_shares": {"H251": 0.19, "H252": 0.18, "In25": 0.13, "O77": 0.07}}]}, "end": {"iao_charges": {"H251": -0.33, "H252": -0.25, "Hf151": 1.46, "Hf159": 1.54, "In25": 1.11, "In40": 1.21}, "localised orbitals over the valence edge of amorphous In₂O₃": [{"eV": 0.56, "spin": "both", "filling": 1.0, "largest_shares": {"H251": 0.4, "O179": 0.08, "H252": 0.08}}]}}, "ends_in_HSE06": {"start": [{"atom": "H251", "bonds_angstrom": {"H252": 0.808, "Hf151": 2.139}, "bond_angles_degrees": [96.7]}, {"atom": "H252", "bonds_angstrom": {"H251": 0.808}}, {"atom": "Hf151", "bonds_angstrom": {"O72": 1.976, "O77": 2.002, "O195": 2.021, "O181": 2.093, "O215": 2.113, "H251": 2.139}}, {"atom": "Hf159", "bonds_angstrom": {"O175": 2.0, "O242": 2.014, "O182": 2.075, "O178": 2.088, "O221": 2.164, "O181": 2.2}}, {"atom": "In25", "bonds_angstrom": {"O53": 2.103, "O63": 2.105, "O80": 2.109, "O77": 2.12, "O182": 2.167}}, {"atom": "In40", "bonds_angstrom": {"O94": 2.084, "O221": 2.134, "O199": 2.149, "O63": 2.175, "O176": 2.232, "O179": 2.469}}], "end": [{"atom": "H251", "bonds_angstrom": {"Hf151": 1.998, "Hf148": 2.059}, "bond_angles_degrees": [144.8]}, {"atom": "H252", "bonds_angstrom": {"In25": 1.988, "Hf151": 2.128, "Hf159": 2.201}, "bond_angles_degrees": [105.4, 106.6, 108.0]}, {"atom": "Hf151", "bonds_angstrom": {"H251": 1.998, "O195": 2.05, "O181": 2.058, "O77": 2.091, "O72": 2.101, "H252": 2.128, "O215": 2.2}}, {"atom": "Hf159", "bonds_angstrom": {"O175": 2.036, "O242": 2.088, "O178": 2.097, "O181": 2.14, "O221": 2.161, "O182": 2.166, "H252": 2.201}}, {"atom": "In25", "bonds_angstrom": {"H252": 1.988, "O63": 2.119, "O77": 2.126, "O53": 2.145, "O80": 2.169, "O182": 2.198}}, {"atom": "In40", "bonds_angstrom": {"O94": 2.123, "O221": 2.141, "O199": 2.158, "O63": 2.165, "O176": 2.313, "O179": 2.318}}]}, "near_atoms_in_HSE06_angstrom": {"start": {"H252": [0.0, 0.9, 0.36], "H251": [0.07, 0.1, 0.3], "Hf151": [2.15, 0.09, -0.23], "In25": [0.13, -1.23, 2.36], "O181": [1.11, -1.19, -1.52], "O179": [-0.67, 2.29, 0.3], "O221": [-2.08, -1.14, -0.38], "Hf159": [-0.49, -2.53, -0.84], "In40": [-2.53, 0.69, 0.62], "O77": [2.05, -0.83, 1.54], "O178": [-1.23, -1.8, -2.65], "O63": [-1.69, -0.18, 2.43], "O199": [-2.55, 1.19, -1.47], "O215": [2.37, 1.89, 0.85], "Hf148": [-1.08, 2.74, -1.64], "O182": [0.29, -2.94, 1.04], "O195": [2.87, 1.16, -1.79], "O105": [-0.13, 1.24, -3.14], "O53": [0.62, 0.42, 3.56], "O103": [0.99, 3.06, -1.97], "Hf157": [0.11, -0.83, -3.77], "O72": [4.04, -0.49, -0.19], "In14": [2.31, 1.52, 3.0], "O94": [-2.95, 2.19, 2.01], "O242": [-2.07, -3.72, -0.4], "O175": [0.69, -3.87, -1.73], "Hf137": [1.95, 1.85, -3.42], "O80": [-0.14, -2.63, 3.92], "O176": [-4.26, -0.49, 1.39], "O81": [-2.98, 3.57, -0.83], "In10": [4.19, -1.43, 1.71], "In33": [-1.27, -4.2, 2.53], "Hf136": [4.86, 0.13, -2.02], "In37": [0.82, -0.37, 5.61], "In16": [1.85, -3.2, 4.28], "In36": [-4.95, 1.41, 2.42], "In42": [-3.84, 4.15, 1.7], "O216": [2.66, 3.44, 3.74], "In2": [2.63, 2.21, 6.73], "O79": [4.14, 1.66, 8.47]}, "top, those over 0.1 Å from the start": {"H252": [0.0, 0.0, 0.0], "H251": [0.16, 0.54, -0.83], "Hf151": [2.04, 0.08, -0.11], "In25": [0.15, -1.03, 2.12], "O181": [1.45, -1.52, -1.28], "O179": [-0.75, 2.33, 0.4], "O221": [-2.18, -1.16, -0.36], "Hf159": [-0.4, -2.42, -0.73], "In40": [-2.42, 0.68, 0.69], "O77": [2.31, -0.71, 1.81], "O178": [-1.06, -1.53, -2.54], "O63": [-1.81, -0.16, 2.58], "O215": [2.38, 1.97, 0.93], "Hf148": [-1.03, 2.66, -1.58], "O182": [0.36, -3.14, 1.12], "O195": [2.77, 1.07, -1.76], "O105": [-0.17, 1.35, -3.26], "O53": [0.55, 0.55, 3.56], "Hf157": [0.0, -0.7, -3.97], "In14": [2.39, 1.33, 2.98], "O175": [0.59, -3.87, -1.72], "O80": [0.05, -2.28, 3.96], "O176": [-4.32, -0.53, 1.47], "O81": [-3.06, 3.61, -0.71], "In10": [4.4, -1.31, 1.68], "In33": [-1.15, -4.15, 2.41], "In37": [0.73, -0.54, 5.46], "In36": [-4.85, 1.47, 2.49], "In42": [-3.75, 4.17, 1.51], "O216": [2.64, 3.18, 4.11], "In2": [2.53, 2.23, 6.23], "O79": [4.29, 1.57, 8.66]}, "end, those over 0.1 Å from the start": {"H252": [-0.03, -0.54, 0.43], "H251": [0.26, 0.82, -1.17], "Hf151": [1.87, 0.16, -0.2], "O181": [1.43, -1.51, -1.32], "O179": [-0.75, 2.26, 0.43], "O221": [-2.22, -1.19, -0.39], "Hf159": [-0.44, -2.37, -0.73], "In40": [-2.41, 0.66, 0.68], "O77": [2.11, -0.64, 1.71], "O178": [-1.07, -1.54, -2.55], "O63": [-1.76, -0.22, 2.55], "O215": [2.31, 2.01, 0.92], "Hf148": [-0.89, 2.48, -1.59], "O182": [0.26, -3.04, 1.21], "O105": [-0.12, 1.38, -3.39], "O53": [0.53, 0.54, 3.59], "Hf157": [-0.01, -0.69, -3.98], "O72": [3.9, -0.41, -0.18], "In14": [2.35, 1.33, 2.95], "O175": [0.57, -3.86, -1.67], "O80": [0.06, -2.3, 4.16], "O81": [-3.17, 3.6, -0.61], "In10": [4.17, -1.37, 1.62], "In33": [-1.23, -4.22, 2.36], "Hf136": [4.78, 0.12, -1.94], "In37": [0.74, -0.54, 5.52], "In42": [-3.81, 4.11, 1.52], "O216": [2.61, 3.16, 4.09], "In2": [2.53, 2.23, 6.21], "O79": [4.3, 1.57, 8.65]}}, "run_times": ["r²SCAN relaxation in our DFT code (250 atoms): 114 s on 16 vCPUs (AMD EPYC).", "r²SCAN single point with a search for lower states in our DFT code, 5 runs (249 to 251 atoms): 163 to 325 s each on 32 vCPUs (AMD EPYC, Intel Xeon).", "sketches of the reaction's routes from a model of springs: 6 s on 2 vCPUs (AMD EPYC).", "searches for saddles and their ends with a learned potential, and not DFT (251 atoms): 44 s on one shared H100.", "r²SCAN single point in our DFT code, 2 runs (251 atoms): 63 to 81 s each on 16 vCPUs (AMD EPYC).", "r²SCAN relaxation of a reaction's end in our DFT code, 7 runs (249 to 251 atoms): 91 to 552 s each on 16 vCPUs (AMD EPYC, Intel Xeon).", "r²SCAN elastic band in our DFT code, 2 runs (251 atoms): 1,679 to 2,984 s each on 32 vCPUs (Intel Xeon).", "HSE06 relaxation in our DFT code (250 atoms): 29 s on one H200.", "HSE06 single point with a search for lower states in our DFT code, 5 runs (249 to 251 atoms): 55 to 58 s each on one H200.", "HSE06 relaxation of a reaction's end in our DFT code, 3 runs (249 to 251 atoms): 18 to 33 s each on one H200.", "HSE06 elastic band in our DFT code (251 atoms): 246 s on one H200.", "HISS single point with a search for lower states in our DFT code, 5 runs (249 to 251 atoms): 73 to 116 s each on one H200.", "RPBE single point with a search for lower states in our DFT code, 5 runs (249 to 251 atoms): 109 to 332 s each on 32 vCPUs (AMD EPYC, Intel Xeon).", "r²SCAN+rVV10 single point with a search for lower states in our DFT code, 5 runs (249 to 251 atoms): 94 to 354 s each on 32 vCPUs (AMD EPYC, Intel Xeon).", "r²SCAN displacements of hydrogen in our DFT code, 3 runs (251 atoms): 426 to 597 s each on 16 vCPUs (AMD EPYC)."]}